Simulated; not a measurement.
{"formula": "Na6ZnS4", "space_group": "P6_3mc", "property": "lattice thermal conductivity", "of": {"temperature_K": 300}, "method": {"name": "the phonons' Boltzmann equation with three-phonon, four-phonon and isotope scattering, and wave-like tunnelling between branches, on forces from r²SCAN", "program": "The DFT code, phono3py 4.13 and FourPhonon 1.3, with our own scripts for the force constants", "known_error": "In our test of r²SCAN near 300 K on 44 crystals that are bonded in three dimensions, it lay typically 13% above single crystals' measured values and 50% above polycrystals', and one in ten was off by a factor of 2."}, "notes": ["The crystal is taken as perfectly ordered, and any mixing of its elements on one kind of site, as in a solid solution, would usually lower the conductivity, and greatly if their masses differ widely.", "The conductivity is a mean over directions, for the perfect lattice as it is at 0 K, whether or not that survives to this temperature.", "The force constants were fitted to the forces in 64 randomly displaced supercells, with Born charges found by perturbation theory with r²SCAN.", "The strongest bonds set the cubic forces' share, which says little of a loosely held atom.", "The carriers' medians are weighted by the heat that each mode carries, and that of the free path needn't be the product of the other two. These medians follow whichever modes still carry the heat, so more scattering can raise them.", "Branches are counted from the lowest at each wavevector.", "The phonons' mesh has 343 wavevectors, and a listed mode's share of the heat is that of all its equivalent wavevectors together. The modes nearest Γ also stand for the longer waves that the mesh misses, so their shares, and those of the lowest frequencies, depend on the mesh.", "Tunnelling between branches is in the conductivity, and is left out of the shares of the heat and of the medians.", "An element's sites are numbered in the order in which the structure lists them.", "Wavevectors q are in the reciprocal axes of the conventional cell.", "The remaining notes are on the crystal's structure and ground state.", "The gap in r²SCAN is typically 20 to 30% too narrow, by our tests."], "structure": {"cell": {"a": 8.889, "c": 6.867}, "sites": [["Na", "6c", 0.1475, 0.8525, 0], ["Na", "6c", 0.4699, 0.5301, 0.327], ["Zn", "2b", "1/3", "2/3", 0.7101], ["S", "2b", "1/3", "2/3", 0.0549], ["S", "6c", 0.188, 0.812, 0.6033]], "relaxed_in": "r²SCAN", "starting_structure": "a calculated one from the Materials Project"}, "values": {"conductivity_W_per_m_K": 1.6, "conductivity_by_axis_W_per_m_K": {"a": 1.5, "b": 1.5, "c": 1.7}, "isotopically_pure_conductivity_W_per_m_K": 1.6, "conductivity_in_100_nm_grains_W_per_m_K": 1.3, "conductivity_by_axis_within_one_100_nm_grain_W_per_m_K": {"a": 1.3, "b": 1.3, "c": 1.4}, "frequency_below_which_heat_is_carried_in_100_nm_grains_cm-1": {"50%": 50, "90%": 153}, "percent_of_heat_by_the_lowest_three_branches_in_100_nm_grains": 67, "lattice_thermal_diffusivity_mm2_per_s": 0.87, "isochoric_heat_capacity_MJ_per_m3_K": 1.82, "heat_carriers": {"median_free_path_nm": 18, "median_speed_km_per_s": 2.4, "median_lifetime_ps": 5.6, "percent_of_heat_capacity_that_carries_half_the_heat": 0.6}, "frequency_below_which_heat_is_carried_cm-1": {"50%": 43, "90%": 137}, "percent_of_heat_by_frequency_cm-1": {"0 to 20": 12, "20 to 40": 30, "40 to 60": 27, "60 to 80": 10, "80 to 100": 7, "100 to 120": 2, "120 to 140": 2, "140 to 160": 2, "160 to 180": 2, "180 to 200": 2, "over 200": 3}, "percent_of_heat_by_branch": {"1": 20, "2": 27, "3": 27, "4": 3, "5": 3, "6": 2, "7 to 66": 19}, "modes_that_carry_the_most_heat": [{"branch": 3, "at": "q = (1/7, 0, 1/7)", "equivalent_wavevectors": 12, "frequency_cm-1": 44, "speed_km_per_s": 4.4, "lifetime_ps": 8.6, "percent_of_heat": 6.8}, {"branch": 3, "at": "q = (1/7, 0, 0)", "equivalent_wavevectors": 6, "frequency_cm-1": 31, "speed_km_per_s": 4.9, "lifetime_ps": 13, "percent_of_heat": 6.8}, {"branch": 2, "at": "q = (1/7, 0, 1/7)", "equivalent_wavevectors": 12, "frequency_cm-1": 26, "speed_km_per_s": 2.7, "lifetime_ps": 18, "percent_of_heat": 5.4}, {"branch": 2, "at": "q = (1/7, 0, 0)", "equivalent_wavevectors": 6, "frequency_cm-1": 16, "speed_km_per_s": 2.6, "lifetime_ps": 37, "percent_of_heat": 5.3}, {"branch": 3, "at": "q = (0, 0, 1/7)", "equivalent_wavevectors": 2, "frequency_cm-1": 33, "speed_km_per_s": 4.6, "lifetime_ps": 18, "percent_of_heat": 3.6}, {"branch": 1, "at": "q = (1/7, 0, 1/7)", "equivalent_wavevectors": 12, "frequency_cm-1": 24, "speed_km_per_s": 2.5, "lifetime_ps": 14, "percent_of_heat": 3.6}, {"branch": 1, "at": "q = (1/7, 0, 0)", "equivalent_wavevectors": 6, "frequency_cm-1": 15, "speed_km_per_s": 2.4, "lifetime_ps": 23, "percent_of_heat": 2.9}, {"branch": 3, "at": "q = (1/7, 1/7, 1/7)", "equivalent_wavevectors": 12, "frequency_cm-1": 59, "speed_km_per_s": 3.8, "lifetime_ps": 5.0, "percent_of_heat": 2.3}], "heat_capacity_weighted_anharmonic_linewidth_percent_of_frequency": 3.5, "cubic_forces_at_classical_thermal_displacements_percent_of_harmonic": 27, "four_phonon_percent_of_heat_carrying_phonons_scattering": 11, "tunnelling_percent_of_conductivity": 24}, "ground_state": {"method": "r²SCAN", "program": "dft", "energy_above_hull_meV_per_atom": 0, "magnetic_order": "none"}, "notes_on_the_results": {"notes": ["The conductivity would be 10% higher without four-phonon scattering, and unchanged in the relaxation-time approximation.", "Our own correction for the longest sound waves, which phono3py's mesh samples poorly, gives 12% of the conductivity.", "The grains' walls are taken to scatter every phonon. The conductivity in grains includes 0.38 W/(m K) of tunnelling, which was calculated again with the walls' scattering added to the modes' widths. The values by axis within one grain include tunnelling.", "Tunnelling isn't calculated again for the mean values without four-phonon scattering and with one isotope of each element, but is held at 0.38 W/(m K).", "By the fitted force constants, the lowest optical mode at Γ is 81 cm⁻¹, moving the atoms mostly perpendicular to c, with 52% of its kinetic energy on Na (28% on Na1 and 24% on Na2) and 42% on S (29% on S1 and 12% on S2); and the lowest mode of the waves that double the cell, at M, is 44 cm⁻¹, moving the atoms mostly perpendicular to c, with 36% of its kinetic energy on Na (21% on Na2 and 15% on Na1), 36% on S (27% on S2) and 28% on Zn. A mode can be low because its atoms are heavy, so these shares needn't show which atom is held most loosely.", "A separate calculation of its harmonic spectrum, by frozen waves, found no imaginary mode at its own wavevectors."]}, "run_times": {"this_property": ["Drawing of randomly displaced supercells: 3 s on 4 vCPUs (AMD EPYC).", "r²SCAN single point, 68 runs: from 6 s (66 atoms, 4 k-points) to 55 s (110 atoms, 9 k-points) on 16 vCPUs (AMD EPYC), summing to 20 min.", "r²SCAN DFPT permittivity and Born charges with their ground state (22 atoms, 36 k-points, further k-points of its own for the field's response): 28 s on 16 vCPUs (AMD EPYC).", "phono3py and FourPhonon, phonon Boltzmann transport with three-phonon scattering and randomly sampled four-phonon processes, after a fit of force constants to given forces (22 atoms, 343 three-phonon q-points): 3.2 min on 16 vCPUs (Intel Xeon).", "Together these used 6.3 vCPU-hours."]}}